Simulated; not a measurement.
{"formula": "CaSnAs", "space_group": "P4/nmm", "property": "optical response and colour of a metal", "method": {"name": "r²SCAN+rVV10", "program": "dft", "known_error": "In our tests on 21 metals, its reflectance near 633 nm missed the measured one by 4 percentage points in the median, but by 19 to 28 in copper, TiN and AuAl₂, and in an earlier test by 38 in VN."}, "notes": ["The spectrum is that of independent particles, without local fields or spin–orbit coupling. The free electrons' damping isn't calculated, but taken as 0.1 eV. The transitions between bands are smeared by 0.1 eV, and their lifetimes, which would smooth peaks and dips, are left out.", "The lowest plasmon is taken as the first energy at which ε₁ rises through zero with an ε₂ under 2, or under 5 if that zero is sharp. The strongest peak of energy loss can lie far higher. Over 8 eV ε₁ often grazes zero, so the plasmon can be many eV wide, and another zero could have counted. Its energy hasn't been tested against measurement."], "structure": {"origin_choice": 2, "cell": {"a": 4.235, "c": 8.944}, "sites": [["Ca", "2c", 0.25, 0.25, 0.1628], ["Sn", "2c", 0.25, 0.25, 0.5456], ["As", "2c", 0.25, 0.25, 0.8313]], "relaxed_in": "r²SCAN+rVV10", "starting_structure": "a calculated one, made by putting other elements into a structure from the Materials Project or the Crystallography Open Database and relaxing it with the learned potential PET-OMat"}, "values": {"unscreened_plasma_energy_of_free_electrons_eV": 4.37, "least_unscreened_plasma_energy_over_polarisations_eV": 1.97, "polarisation_of_plasmon_and_onset": "across c", "lowest_plasmon_eV": 14.09, "interband_onset_eV": null, "reflectance_percent": {"450 nm": 37, "550 nm": 42, "633 nm": 45, "650 nm": 44}, "permittivity_at_633_nm": {"ε1": 5.4, "ε2": 9.8}, "dip_in_reflectance": {"wavelength_nm": 740, "reflectance_percent": 35}, "interband_ε2": {"0.5 eV": 2.8, "0.75 eV": 2.8, "1 eV": 5.3, "1.25 eV": 12, "1.5 eV": 6.4, "2 eV": 9.4, "3 eV": 10, "5 eV": 8.7}, "colour_CIELAB": {"L*": 71, "a*": 1, "b*": 6, "C*": 6}, "sunlight_absorbed_by_an_opaque_piece_percent": 53, "daylight_through_a_10_nm_film_percent": 38, "width_of_hyperbolic_range_eV": 0.4, "absorption_of_a_small_sphere_in_water_um2_per_um3": {"400 to 700 nm": 20, "700 to 1350 nm": 9.2}, "mean_interband_ε2_from_800_to_2500_nm": 6.4}, "ground_state": {"method": "r²SCAN+rVV10", "program": "dft", "energy_above_hull_meV_per_atom": 0, "magnetic_order": "none"}, "notes_on_the_results": {"notes": ["A reflectance is a flat surface's at normal incidence, and the colour is that of its mirror reflection in daylight. They and ε are means over polarisations. The film is free-standing, and the sunlight is AM1.5G. The sphere is far smaller than the wavelength, and a value for a range is a mean over photon energy. The dip is the lowest clear local minimum from 390 to 750 nm, and its place is only rough.", "The crystal is so anisotropic that the film is calculated from the whole tensor of ε, and not from its mean. The film's value is the daylight that passes through flat grains which are much wider than the wavelength, averaged over all their orientations, for unpolarised light that falls face on. A single crystal 10 nm thick would pass 36 to 46%, depending on its orientation. A film whose grains are far smaller than its thickness would pass 38%, by Bruggeman's effective medium. We haven't tested either model of the grains against a measured film, and grains of a size between them can give a value outside both.", "The free electrons' plasma energy is 4.37 eV (5.2 across c and 2.0 along c). The plasmon is given for light polarised across c, where the crystal conducts best. That polarisation's ε₁ first rises through zero at 1.65 eV, but with an ε₂ of 6.9 that is too damped to count as a plasmon. The lowest zero that is sharp, or has little loss, is the plasmon at 14.09 eV.", "Up to 8 eV, the mean ε₂ of the transitions between bands has local peaks of 12 at 1.2 eV, 12 at 2.7 eV and 14 at 4.2 eV. For light polarised across c, the ε₂ of the transitions between bands is already over 1 at 0.3 eV, the lowest energy that is looked at, so no onset is given. A clear window, in which it stays under 1 just above the plasmon, is looked for only where the plasmon lies under 5 eV.", "At 633 nm, by axis, ε is −1.2 + 12i across c and 19 + 6.1i along c. Depending on the polarisation, it reflects 47% across c and 40% along c, a contrast of 7 points.", "Between 0.5 and 5 eV, a small sphere of it in water absorbs with its most prominent peak at 1.59 eV, where its cross-section for each volume is 17 μm² per μm³ and ε is −2.5 + 6.6i for the polarisation that absorbs most. By 5 eV that cross-section has risen further, to 52. The sphere's plasmon needs ε₁ near −3.5 and a small ε₂.", "From 0.58 eV to 0.98 eV the crystal is hyperbolic: ε₁ is negative for one polarisation and positive for another, and in both larger in size than ε₂. The loss matters least at 0.88 eV, where ε is −17 + 7.1i across c and 11 + 4.7i along c. Its lower end is set by the positive ε₁, and just beyond it ε is 5.5 + 5.9i along c. Its upper end is set by the negative ε₁, and just beyond it ε is −7.8 + 8.3i across c."]}, "run_times": {"this_property": ["r²SCAN+rVV10 single point with independent-particle optics (6 atoms, 384 k-points, 55 empty bands): 5.1 min on 4 vCPUs (AMD EPYC)."]}}